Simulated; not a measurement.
{"formula": "Co2CrGa", "space_group": "Fm-3m", "property": "orbital make-up of the electronic states", "method": {"name": "r²SCAN, with Löwdin's projections of the states", "program": "our DFT code", "known_error": "In our tests on 61 crystals, our DFT code and VASP agreed within 0.05 eV on a centre and 1 point on a share nine times in ten, but another choice of orbitals often changes a share by 10 to 60% of itself, and typically moves a centre by 0.1 eV, or by 0.3 for an early metal's d and 0.7 for a metal's p."}, "notes": ["Our DFT code projects the states on free atoms' orbitals, made orthogonal by Löwdin's method, and our own script averages over energy, so counts and shares are approximate.", "A shell's centre is the mean energy of the middle 80% of its filled states, over all its element's atoms, and its marks are the means around their 10% and 90% points. Its count includes its share of the bonds, so a formally empty shell has one too.", "Energies are from the Fermi level, and states are counted down to −12 eV, or −17 for Cr 3d, Ga 4s and Ga 4p. A shell may have gaps between its marks, so its centre is a mean and needn't be a level. Weight in a distant band can pull a mark far out, and the centre too.", "Densities of states are of both spins, and are converged to about 5%, except beside narrow peaks and in dips. Those at the Fermi level are averaged over about 0.1 eV, so beside a steep edge they take in its tail.", "The rest of the states lies in shells that aren't named, such as most elements' outer s, or in no orbital, as between the atoms. Most metals' empty p shells aren't projected on, so their neighbours' counts and shares take in part of that weight.", "The remaining notes are on the crystal's structure and ground state.", "r²SCAN puts the magnetic metals Cr, Fe and Co too low in energy beside many of their compounds, so one that has been made can seem unstable, most of all where that element is among its competing phases.", "r²SCAN can give a metal moments that are too large, or that the real one lacks, and can choose the wrong order."], "caution": "The crystal's structure or ground state is in some doubt; see the notes after the results.", "values": {"filled_shells": {"Co 3d": {"electrons_per_atom": 7.9, "centre_eV": -1.81, "lower_mark_eV": -3.6, "upper_mark_eV": -0.5}, "Cr 3d": {"electrons_per_atom": 5.1, "centre_eV": -1.89, "lower_mark_eV": -4.5, "upper_mark_eV": -0.3}, "Ga 4s": {"electrons_per_atom": 1.2, "centre_eV": -7.57, "lower_mark_eV": -9.3, "upper_mark_eV": -3.1}, "Ga 4p": {"electrons_per_atom": 2.6, "centre_eV": -3.72, "lower_mark_eV": -6.1, "upper_mark_eV": -1.2}}, "states_at_the_fermi_level_per_eV_per_atom": 0.5, "mean_states_per_eV_per_atom_in_ranges_from_the_fermi_level": {"−1.5 to 0 eV": 1.56, "−0.3 to 0 eV": 0.93, "0 to 0.3 eV": 0.51, "0 to 1.5 eV": 0.4}, "shares_at_the_fermi_level_percent": {"Cr 3d": 50, "Co 3d": 42, "Ga 4p": 5, "Ga 4s": 2, "the rest": 2}, "states_at_the_fermi_level_per_eV_per_atom_of_its_element": {"Co 3d": 0.42, "Cr 3d": 1.0, "Ga 4s": 0.032, "Ga 4p": 0.093}}, "structure": {"cell": {"a": 5.674}, "sites": [["Co", "8c", 0.25, 0.25, 0.25], ["Cr", "4a", 0, 0, 0], ["Ga", "4b", 0.5, 0.5, 0.5]], "relaxed_in": "r²SCAN", "starting_structure": "a measured one from the Crystallography Open Database"}, "ground_state": {"method": "r²SCAN", "program": "our DFT code", "energy_above_hull_meV_per_atom": 35, "magnetic_order": "ferromagnetic"}, "notes_on_the_results": {"notes": ["Within 1.5 eV of the Fermi level the density of states, per eV and atom and averaged over about 0.1 eV, is highest (2.01) at −1.20 eV. It stays above half of that from −2.58 to −0.18 eV. Within 1.5 eV of the Fermi level it is lowest (0.22) at +0.70 eV.", "The remaining notes are on the crystal's structure and ground state.", "Its volume ends 7% smaller than in the measured structure from which it began, which is beyond the usual error."]}, "run_times": {"this_property": ["Our DFT code, r²SCAN single point with density of states (4 atoms, 11×11×11 k-mesh, 20×20×20 k-mesh for the density of states, spin-polarised): 16 s on 4 vCPUs (AMD EPYC)."]}}